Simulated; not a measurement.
{"formula": "Cu3NbSe2S2", "space_group": "Cmm2", "property": "point defect", "of": {"defect": "Co on Nb's site"}, "method": {"name": "DD-RSH-CAM supercell at one k-point, with the atoms held where r²SCAN left them after a search in PBEsol, and corrected for its size", "program": "VASP 6.6.1, with our DFT code for the band gap and the permittivities, and pydefect 0.10.1 for the correction", "known_error": "Only four levels of V to Ni in semiconductors were checked, which were 0.5 eV from measured ones on average and up to 1.2."}, "notes": ["Charges from +2 to −4 were calculated, in a supercell of 48 atoms whose images lie 9.8 Å apart. There, at one mean-value k-point, away from Γ, VASP relaxed 35 defect structures with PBEsol, and then, with r²SCAN, the best at each charge that the defect held. A relaxation stops, often at its first step in the second functional, once it is predicted to gain under 4 meV more in the first or 8 meV in the second, and that gain is counted. One that runs out of steps may have up to 50 meV left. The size correction (after Kumagai and Oba) uses a static permittivity of 6.8 to 6.9 by axis.", "Only the nearest neighbours are listed, so longer bonds may be left out.", "The remaining notes are on the crystal's structure and ground state.", "r²SCAN puts Cu's and Ag's filled d levels too high, so such a compound's gap is typically 0.6 to 1.1 eV too narrow, and can close."], "caution": "Some of these results are doubtful; see the notes after them.", "values": {"host_band_gap_eV": 2.78, "stable_charges": null, "transition_levels": [{"charges": "+1/-1", "above_valence_band_eV": null, "below_conduction_band_eV": null}, {"charges": "-1/-2", "above_valence_band_eV": null, "below_conduction_band_eV": null}, {"charges": "-2/-3", "above_valence_band_eV": null, "below_conduction_band_eV": null}]}, "structure": {"cell": {"a": 7.763, "b": 8.004, "c": 5.568}, "sites": [["Cu", "2a", 0, 0, 0], ["Cu", "4c", 0.25, 0.25, 0.4815], ["Nb", "2a", 0, 0, 0.4952], ["Se", "4d", 0.2585, 0, 0.7445], ["S", "4e", 0, 0.2344, 0.2519]], "relaxed_in": "r²SCAN", "starting_structure": "a calculated one from the Materials Project"}, "ground_state": {"method": "r²SCAN", "program": "our DFT code", "energy_above_hull_meV_per_atom": 0, "magnetic_order": "none"}, "notes_on_the_results": {"notes": ["VASP then ran DD-RSH-CAM on five of the defect's structures and on the perfect cell, with the atoms held. Those are the states that were stable in r²SCAN or might become so, with any other spin that lay lowest in PBEsol but that neither of the two could hold, and the hybrid hasn't tested any other charge. The valence-band top is the perfect cell's highest level, moved by r²SCAN's step from its k-point to the true top, and the gap of 2.8 eV is DD-RSH-CAM's by our DFT code. DD-RSH-CAM's share of exact exchange falls from 100% at short range to 15% at long range, which is the inverse of the crystal's electronic permittivity, and is half way between at 0.4 Å. Where a band edge is made of d levels whose shell isn't full, DD-RSH-CAM's gap can be far too wide: by 1 to 3 eV in the monoxides from MnO to NiO (Liu et al., 2020, J. Phys.: Condens. Matter 32, 015502). In our tests it is 0.7 eV too wide in TiO₂, whose shell is empty, and in LiCoO₂, whose cobalt has no moment, it is 6.5 eV where HSE06 gives 4.2. In our tests DD-RSH-CAM gives Cu₂O its measured gap, but makes those of CuCl, CuBr and CuI 0.5 to 0.8 eV too wide.", "As the Fermi level rises through the gap, the defect's charge seems to go from +1 to −1, then −2, then −3. (+1/−1) isn't settled: at a charge of 0, a further hole may well be held like the one before it, but this method can't show by how much. Whatever that state's energy, the charges +1 and −1 cross 0.90 eV above the valence-band top and 1.87 eV below the conduction-band bottom, so the acceptor level is at least that deep. The charge of +1 may not be stable at all, since the state at a charge of 0 may lie lower. (−1/−2) isn't settled, and came out 1.95 eV above the valence-band top and 0.82 eV below the conduction-band bottom. (−2/−3) isn't settled, and came out 2.63 eV above the valence-band top and 0.15 eV below the conduction-band bottom.", "Counting from the valence-band top, the study from r²SCAN's energies, in HSE06's gap of 2.3 eV, has (+1/0) at 0.32 eV; (0/−1) at 1.09 eV; (−1/−2) at 2.20 eV. That puts (+1/0) 1.99 eV, (0/−1) 1.22 eV and (−1/−2) 0.12 eV below HSE06's conduction-band bottom.", "At a charge of −2, with four unpaired electrons and 76% of the atoms' spin on one Co, it has 2 S at 2.30 Å, 2 Se at 2.43 Å and 6 Cu at 2.68 to 2.77 Å, where Nb had 2 S at 2.31 Å, 2 Se at 2.44 Å and 6 Cu at 2.76 to 2.81 Å. At a charge of −3, with three unpaired electrons and 95% of the atoms' spin on one Co, it has 2 S at 2.33 Å, 2 Se at 2.48 Å and 6 Cu at 2.69 to 2.78 Å, where Nb had 2 S at 2.31 Å, 2 Se at 2.44 Å and 6 Cu at 2.76 to 2.81 Å. At a charge of −1, with five unpaired electrons and 62% of the atoms' spin on one Co, it has 2 S at 2.28 Å, 2 Se at 2.41 Å and 6 Cu at 2.66 to 2.77 Å, where Nb had 2 S at 2.31 Å, 2 Se at 2.44 Å and 6 Cu at 2.76 to 2.81 Å. At a charge of +1, with three unpaired electrons and 46% of the atoms' spin on one Co, it has 2 S at 2.21 Å, 2 Se at 2.36 Å and 6 Cu at 2.66 to 2.74 Å, where Nb had 2 S at 2.31 Å, 2 Se at 2.44 Å and 6 Cu at 2.76 to 2.81 Å.", "At a charge of +1, DD-RSH-CAM leaves a force of 2.5 eV/Å, net of any in the perfect cell, on an atom, so that state might gain up to some tenths of an eV by relaxing.", "Where Co has a partly filled d or f shell, its levels are less sure, since its structures and spins come from semilocal functionals, and a hybrid too can misplace such a shell. At a charge of +1 the host's own atoms have taken moments in the hybrid, which the runs without spin lack. That can make it far too stable, so these levels and energies can't be trusted. That near the conduction-band bottom, and at so high a charge, (−2/−3) may not lie in the gap at all, given the error of the correction for the cell's size.", "These further numbers aren't settled. By DD-RSH-CAM's own states, at +1, 0, −1, −2 and −3, (0/−1) lies 1.52 eV inside the valence band.", "In r²SCAN another spin lay about as low at a charge of 0. The hybrid may not have been run with that spin, so such a charge may be more stable than it seems here."]}, "run_times": {"this_property": ["Our DFT code, r²SCAN DFPT permittivity and Born charges with their ground state (8 atoms, 96 k-points, further k-points of its own for the field's response): 21 s on 16 vCPUs (AMD EPYC).", "Our DFT code, RPA@r²SCAN dielectric matrix at one q-point with its ground state (8 atoms, 2 k-points, 722 empty bands, 150 eV screening cutoff): 11 s on 16 vCPUs (AMD EPYC).", "Our DFT code, DD-RSH-CAM single point (8 atoms, 54 k-points): 45 s on 16 vCPUs (AMD EPYC).", "Our DFT code, DD-RSH-CAM's screened stand-in single point with band energies (8 atoms, 54 k-points, bands at 7 k-points): 83 s on 16 vCPUs (AMD EPYC).", "Our DFT code, r²SCAN single point (8 atoms, 48 k-points): 9 s on 4 vCPUs (AMD EPYC).", "Our DFT code, HSE06 single point with band energies (8 atoms, 54 k-points, bands at 7 k-points): 76 s on 16 vCPUs (AMD EPYC).", "Our DFT code, r²SCAN single point with band energies (8 atoms, 108 k-points, bands at 4 k-points): 10 s on 4 vCPUs (AMD EPYC).", "Our DFT code, r²SCAN DFPT Γ-point phonons, permittivity and Born charges with their ground state (8 atoms, 96 k-points, further k-points of its own for the field's response): 42 s on 16 vCPUs (AMD EPYC).", "pydefect, finite-size charge corrections, 42 runs: 2 to 3 s each on 4 vCPUs, summing to 97 s.", "Its runs, timed or not, include those on the perfect crystal, and the semilocal search for the defect's structures."]}}